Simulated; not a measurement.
{"material": "amorphous Si₅₁Al₃₄La₁₅ oxynitride with 39% N", "nominal_atomic_percent": {"Al": 13.77, "La": 6.08, "N": 23.2, "O": 36.29, "Si": 20.66}, "how_its_cells_were_made": "The learned potential PET-MAD-S 1.6 cooled 6 melts of about 98 atoms (starting temperature 3700 to 4200 K) at 82 to 92 K/ps, with its pressure corrected to DFT's, to 45% of their starting temperature, and then to 300 K in a few ps. VASP, in r²SCAN+rVV10 without spin, then relaxed each glass's atoms and volume at 0 K. Springs kept the hot anions from pairing. So fast a quench leaves more disorder than a real glass has, and the composition may really crystallise or unmix.", "cell": "Number 4 of 6. One cell's values scatter about the glass's.", "atoms_in_the_cell": {"Al": 13, "La": 6, "N": 23, "O": 36, "Si": 21}, "structure": {"method": "A learned potential's quench, last relaxed in r²SCAN+rVV10 by our DFT code.", "cubic_cell_side_angstrom": 10.754, "positions_angstrom": {"Al": [[7.78, 3.15, 3.08], [4.2, 7.59, 10.45], [8.14, 5.63, 0.76], [5.3, 5.72, 9.35], [0.02, 10.2, 2.14], [3.72, 1.89, 5.19], [4.5, 4.0, 7.2], [0.45, 8.85, 10.2], [9.95, 1.49, 7.47], [4.09, 6.73, 3.84], [0.09, 9.83, 5.24], [9.55, 8.15, 7.56], [0.41, 6.83, 5.26]], "La": [[3.02, 3.15, 1.84], [7.99, 5.23, 5.57], [7.18, 9.02, 9.8], [2.14, 6.29, 8.4], [6.02, 7.99, 6.44], [10.74, 2.17, 4.32]], "N": [[4.09, 0.31, 9.18], [0.36, 4.89, 9.16], [8.61, 4.34, 8.0], [1.92, 9.87, 4.76], [7.58, 2.98, 1.22], [6.25, 10.1, 7.74], [3.41, 9.45, 7.33], [2.96, 7.38, 2.42], [6.82, 5.01, 10.12], [0.41, 6.4, 3.39], [9.22, 4.07, 3.82], [10.72, 3.11, 6.87], [0.57, 8.69, 1.35], [10.28, 1.47, 9.34], [7.98, 1.22, 3.11], [1.43, 10.35, 9.64], [7.51, 10.09, 5.33], [7.96, 7.02, 7.7], [4.93, 2.7, 0.26], [3.5, 1.57, 3.48], [8.15, 1.59, 7.1], [9.78, 4.92, 1.25], [9.05, 6.46, 10.13]], "O": [[7.54, 7.25, 4.48], [1.11, 6.34, 0.54], [9.55, 9.59, 10.28], [0.93, 3.74, 2.85], [7.0, 2.49, 9.29], [3.87, 5.89, 10.35], [2.04, 2.24, 5.56], [5.39, 7.84, 3.05], [7.6, 9.28, 2.71], [10.53, 0.48, 6.16], [3.67, 10.0, 2.57], [1.89, 7.41, 6.09], [6.46, 3.84, 3.93], [5.57, 7.51, 9.3], [5.31, 5.91, 5.04], [7.81, 0.55, 0.03], [2.53, 4.23, 7.19], [4.67, 5.66, 7.73], [10.22, 8.28, 5.84], [4.29, 2.86, 8.46], [1.26, 0.57, 2.64], [9.85, 10.17, 3.72], [8.77, 9.77, 7.78], [1.82, 1.67, 8.01], [2.39, 2.06, 10.4], [10.47, 5.71, 6.5], [7.38, 6.75, 1.83], [9.82, 0.81, 1.22], [4.03, 8.11, 5.06], [2.83, 8.33, 9.71], [4.94, 8.72, 0.75], [4.34, 3.53, 5.45], [6.36, 3.76, 6.96], [0.21, 7.95, 8.65], [4.05, 4.94, 3.21], [4.58, 0.98, 6.34]], "Si": [[4.02, 1.98, 9.76], [1.64, 2.91, 6.97], [4.68, 10.73, 7.57], [5.07, 4.46, 4.36], [6.49, 3.26, 10.63], [7.65, 10.69, 6.89], [9.46, 0.43, 10.35], [1.24, 1.25, 9.46], [7.48, 2.96, 7.83], [7.07, 7.75, 3.03], [8.12, 5.77, 8.89], [8.14, 1.39, 1.43], [2.63, 0.12, 3.44], [10.52, 5.6, 10.61], [10.45, 4.85, 2.81], [2.77, 8.8, 5.83], [8.11, 10.4, 3.84], [2.87, 9.82, 9.0], [10.3, 4.52, 7.72], [4.15, 8.57, 2.15], [1.25, 7.26, 2.0]]}}, "density": {"method": "The volume that VASP's r²SCAN+rVV10 gave after the learned potential's quench.", "known_error": "It was 4% from the measured density (root mean square) in 45 oxide glasses and dense films.", "g_per_cm3": 3.57}, "thermal_conductivity": {"method": "Calculated by the harmonic theory of Allen and Feldman, in r²SCAN+rVV10 without spin, by our plane-wave PAW DFT code. That relaxed the cell's atoms again at its volume, to 0.003 eV/Å, and found its force constants by perturbation theory, at 500 eV and Γ. They were interpolated to 4×4×4 wavevectors, with the long-ranged forces of the Born charges. A mode's diffusivity sums its couplings to the others by the heat flux, and we gave that sum's delta function a Gaussian's standard deviation of 1.5 meV, which is four spacings of the lower half of the modes. The modes have Bose–Einstein statistics, and the structure is frozen at every temperature. Anharmonicity, the long free paths of sound waves, any electrons' heat and a film's interfaces are left out.", "known_error": "It usually reads low, and it failed its check on films. For about 55 bulk oxide glasses at room temperature, it gave a median 0.8 of the measured value, and 0.65 to 1.1 for eight in ten. About a quarter of those were measured as diffusivities, which we multiplied by our own heat capacities. For 19 oxide and nitride films the median was 0.8 too, but that range was 0.5 to 1.6, and it predicted the changes between one laboratory's films no better than assuming none. In–Zn and In–Ga–Zn oxides read 0.45 to 0.75, and no oxide of Hf or Zr could be checked. Other temperatures are nearly unchecked, and the cold values can be much lower still, as Si₃N₄'s was at 100 K.", "at_300_k_w_per_m_k": 0.998, "along_x_y_and_z_at_300_k_w_per_m_k": [1.01, 0.974, 1.0], "by_temperature_w_per_m_k": {"100 K": 0.415, "150 K": 0.63, "200 K": 0.791, "250 K": 0.91, "300 K": 0.998, "400 K": 1.11, "500 K": 1.18, "600 K": 1.23}}, "dielectric_response": {"method": "Perturbation theory in r²SCAN+rVV10 by our DFT code, on a shifted 2×2×2 mesh, with the ions' part from the harmonic modes at Γ. One soft mode can dominate that part in a cell.", "known_error": "These weren't themselves checked against measurements. In 356 oxide cells both constants were a median 2% above those of a method in VASP, whose static constant erred by about 25% against measured oxides. That one was 1.6 to 1.8 times too high for five of nine films with much La or Zr, and only 0.4 to 0.6 of the four highest measured constants, those of Nb₂O₅, SrTa₂O₆, LaLuO₃ and a bismuth borate.", "electronic_dielectric_constant": 3.44, "static_dielectric_constant": 11.4, "mean_born_charges_e": {"Al": 2.75, "La": 3.98, "N": -2.36, "O": -2.0, "Si": 3.18}}, "run_times": ["r²SCAN+rVV10 relaxation, perturbation theory with a field and Allen–Feldman sums in our DFT code (99 atoms): 408 s on 16 vCPUs (AMD EPYC)."]}